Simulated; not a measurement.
{"series": "Co(iPr-dad)2* → Co(iPr-dad)* + iPr-dad* (iPr-dad is 1,4-diisopropyl-1,4-diazabutadiene, C8H16N2), on the clean faces of conductors", "what_changes": "the face", "about": "These values are gathered from the members' own records, and the series may have further members that aren't given here. A pair of members is compared in the methods that have both. The methods disagree on it if two put it in opposite orders, each by more than any stated margin, and it's otherwise too close to tell if one is within that margin. Signs are counted likewise. A percentage is null where the mean size is within the margin. Agreement between methods doesn't show that they're right.", "quantities": [{"quantity": "the reaction's energy, in eV", "methods_and_checks": ["Plane-wave PAW DFT. rev-vdW-DF2 made the structures and vibrations, from starts that learned potentials proposed, and r²SCAN+rVV10, optB88-vdW and RPBE are single points on those structures. optB88-vdW is close kin to rev-vdW-DF2, so their agreement shows little, and RPBE has no dispersion, so it binds large fragments too weakly. A star marks what is adsorbed. Each fragment is alone in its cell on a clean face, where a film that grows is crowded and rough. Energies are electronic, with no zero-point energy unless they say so. Against 9 binding energies of H, O and small molecules on Ru, Rh and Ir, derived from measurements, the mean absolute error was 0.33 eV (29% of the mean size) in rev-vdW-DF2, 0.49 (43%) in r²SCAN+rVV10, 0.33 (29%) in optB88-vdW and 0.29 (25%) in RPBE. In rev-vdW-DF2, all of them were too strong. RPBE's error is mostly that of NH₃ and two alkanes, which it binds too weakly or not at all. In rev-vdW-DF2, 7 differences between them of over 0.2 eV (0.61 on average) were 25% off, and 100% had the right sign. So rev-vdW-DF2 missed our pass mark (0.2 eV and 25%, with differences under 50% off and 85% right in sign). Trends between faces are barely tested. No measured case had a halogen, a precursor or a large ligand, or was on Mo or a compound. In all 26 whole reactions that were checked against tabulated enthalpies (of metal halides, carbonyls and RuO₄), all four methods put the way from the gaseous precursor to the film too far uphill, by a mean 1.6 to 1.9 eV a molecule (47% to 57% of the mean size). Their spread doesn't show this error, and how it's shared among the steps is unknown."], "members": [{"member": "CoAl(110)", "note": "Co(iPr-dad)2* is taken as it lands from the gas, with no full bond from its Co to the slab. A form with one may be much lower, and may be the one in which it lands on another face. Co(iPr-dad)* has a moment, but r²SCAN+rVV10 would make the whole slab a magnet. So that method ran without spin, and its energy includes rev-vdW-DF2's change with spin, of -0.13 eV.", "rev-vdW-DF2": -2.15, "r²SCAN+rVV10": -2.1, "optB88-vdW": -1.92, "RPBE": -2.43}, {"member": "CoSi(100)", "note": "Co(iPr-dad)2* is taken as it lands from the gas, with no full bond from its Co to the slab. A form with one may be much lower, and may be the one in which it lands on another face. Co(iPr-dad)2* has a moment, but r²SCAN+rVV10 would make the whole slab a magnet. So that method ran without spin, and its energy includes rev-vdW-DF2's change with spin, of -0.00 eV. Co(iPr-dad)* has a moment, but r²SCAN+rVV10 would make the whole slab a magnet. So that method ran without spin, and its energy includes rev-vdW-DF2's change with spin, of -0.02 eV. iPr-dad* has a moment, but r²SCAN+rVV10 would make the whole slab a magnet. So that method ran without spin, and its energy includes rev-vdW-DF2's change with spin, of -0.00 eV.", "rev-vdW-DF2": -2.52, "r²SCAN+rVV10": -2.57, "optB88-vdW": -2.24, "RPBE": -2.08}, {"member": "CoSi₂(110)", "note": "Co(iPr-dad)2* is taken as it lands from the gas, with no full bond from its Co to the slab. A form with one may be much lower, and may be the one in which it lands on another face.", "rev-vdW-DF2": -3.81, "r²SCAN+rVV10": -3.72, "optB88-vdW": -3.46, "RPBE": -3.68}, {"member": "CoSi₂(111)", "note": "Co(iPr-dad)2* is taken as it lands from the gas, with no full bond from its Co to the slab. A form with one may be much lower, and may be the one in which it lands on another face.", "rev-vdW-DF2": -3.36, "r²SCAN+rVV10": -3.72, "optB88-vdW": -3.02, "RPBE": -2.01}], "agreement": {"margin": 0.05, "all methods but RPBE": {"on_each_member's_sign": {"agree": 4, "disagree": 0}, "on_each_pair's_order": {"agree": 5, "disagree": 0, "too_close_to_tell": 1}}, "all methods": {"on_each_member's_sign": {"agree": 4, "disagree": 0}, "on_each_pair's_order": {"agree": 2, "disagree": 3, "too_close_to_tell": 1}}, "r²SCAN+rVV10 against rev-vdW-DF2": {"on_each_member's_sign": {"agree": 4, "disagree": 0}, "on_each_pair's_order": {"agree": 5, "disagree": 0, "too_close_to_tell": 1}, "mean_difference": -0.0675, "mean_absolute_difference_as_percent_of_the_mean_size": 4.6, "mean_absolute_difference_in_changes_between_members_as_percent_of_their_mean_size": 24.9}, "optB88-vdW against rev-vdW-DF2": {"on_each_member's_sign": {"agree": 4, "disagree": 0}, "on_each_pair's_order": {"agree": 6, "disagree": 0}, "mean_difference": 0.3, "mean_absolute_difference_as_percent_of_the_mean_size": 10.1, "mean_absolute_difference_in_changes_between_members_as_percent_of_their_mean_size": 7.2}, "RPBE against rev-vdW-DF2": {"on_each_member's_sign": {"agree": 4, "disagree": 0}, "on_each_pair's_order": {"agree": 3, "disagree": 3}, "mean_difference": 0.41, "mean_absolute_difference_as_percent_of_the_mean_size": 18.6, "mean_absolute_difference_in_changes_between_members_as_percent_of_their_mean_size": 89.3}}}, {"quantity": "the barrier, as the rise from the reactants to the highest of them, the top and the products, in eV", "methods_and_checks": ["Plane-wave PAW DFT. rev-vdW-DF2 made the structures and vibrations, from starts that learned potentials proposed, and r²SCAN+rVV10, optB88-vdW and RPBE are single points on those structures. optB88-vdW is close kin to rev-vdW-DF2, so their agreement shows little, and RPBE has no dispersion, so it binds large fragments too weakly. A star marks what is adsorbed. Each fragment is alone in its cell on a clean face, where a film that grows is crowded and rough. Energies are electronic, with no zero-point energy unless they say so. Against 15 barriers of small molecules on Ru, Rh, Ir and NiAl, derived from measurements (three are those of functionals that match molecular beams, one of them RPBE), the mean absolute error was 0.41 eV (46% of the mean size) in rev-vdW-DF2, 0.50 (55%) in r²SCAN+rVV10, 0.35 (39%) in optB88-vdW and 0.16 (18%) in RPBE. On average rev-vdW-DF2 put the 7 from the gas 0.56 eV (77%) too low, the 5 splittings on the surface 0.29 eV (31%) too low and the 3 recombinations 0.28 eV (22%) too high. In rev-vdW-DF2, 29 differences between them of over 0.2 eV (0.87 on average) were 58% off, and 86% had the right sign. So rev-vdW-DF2 missed our pass mark (0.2 eV and 25%, with differences under 50% off and 85% right in sign). RPBE met it. Trends between faces are barely tested. No measured case had a halogen, a precursor or a large ligand, or was on Mo or a silicide. In all 26 whole reactions that were checked against tabulated enthalpies (of metal halides, carbonyls and RuO₄), all four methods put the way from the gaseous precursor to the film too far uphill, by a mean 1.6 to 1.9 eV a molecule (47% to 57% of the mean size). Their spread doesn't show this error, and how it's shared among the steps is unknown."], "members": [{"member": "CoAl(110)", "note": "Co(iPr-dad)2* is taken as it lands from the gas, with no full bond from its Co to the slab. A form with one may be much lower, and may be the one in which it lands on another face. Co(iPr-dad)* has a moment, but r²SCAN+rVV10 would make the whole slab a magnet. So that method ran without spin, and its energy includes rev-vdW-DF2's change with spin, of -0.13 eV. The top has a moment, but r²SCAN+rVV10 would make the whole slab a magnet. So that method ran without spin, and its energy includes rev-vdW-DF2's change with spin, of -0.43 eV. ", "rev-vdW-DF2": 0.95, "optB88-vdW": 0.84, "RPBE": 0.0}, {"member": "CoSi(100)", "note": "Co(iPr-dad)2* is taken as it lands from the gas, with no full bond from its Co to the slab. A form with one may be much lower, and may be the one in which it lands on another face. Co(iPr-dad)2* has a moment, but r²SCAN+rVV10 would make the whole slab a magnet. So that method ran without spin, and its energy includes rev-vdW-DF2's change with spin, of -0.00 eV. Co(iPr-dad)* has a moment, but r²SCAN+rVV10 would make the whole slab a magnet. So that method ran without spin, and its energy includes rev-vdW-DF2's change with spin, of -0.02 eV. iPr-dad* has a moment, but r²SCAN+rVV10 would make the whole slab a magnet. So that method ran without spin, and its energy includes rev-vdW-DF2's change with spin, of -0.00 eV. The top has a moment, but r²SCAN+rVV10 would make the whole slab a magnet. So that method ran without spin, and its energy includes rev-vdW-DF2's change with spin, of -0.00 eV. ", "rev-vdW-DF2": 0.0, "r²SCAN+rVV10": 0.0, "optB88-vdW": 0.0, "RPBE": 0.07}, {"member": "CoSi₂(110)", "note": "Co(iPr-dad)2* is taken as it lands from the gas, with no full bond from its Co to the slab. A form with one may be much lower, and may be the one in which it lands on another face.", "rev-vdW-DF2": 0.89, "r²SCAN+rVV10": 0.59, "optB88-vdW": 0.92, "RPBE": 0.52}, {"member": "CoSi₂(111)", "note": "Co(iPr-dad)2* is taken as it lands from the gas, with no full bond from its Co to the slab. A form with one may be much lower, and may be the one in which it lands on another face.", "rev-vdW-DF2": 0.62, "r²SCAN+rVV10": 0.35, "optB88-vdW": 0.59, "RPBE": 0.52}]}]}